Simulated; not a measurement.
{"formula": "LiCoRuF6", "space_group": "P-31c", "property": "electric field gradients and quadrupole couplings", "method": {"name": "r²SCAN+U (U = 2.3 eV on Co)", "program": "dft", "known_error": "In our tests on 74 crystals, none a known magnet or with a U, 83 quadrupole couplings lay typically 10% from the measured ones, but small ones can be far off, and in four salts with nearly degenerate d orbitals Fe's Mössbauer splittings were mostly 1.6 to 3 times too large."}, "notes": ["The gradients are for atoms at rest. Vzz is the tensor's principal value of largest size. A coupling is the size of eQVzz/h, for the isotope's tabulated quadrupole moment Q (Stone, IAEA, INDC(NDS)-0833, 2021).", "The gradients are those of the magnetic state, whose order, uneven filling of the orbitals or slight distortion can give a site a gradient or an asymmetry that the structure's symmetry forbids. Where it makes a site's atoms differ, the largest is given. An NQR line leaves out the hyperfine field of that order, which would split it.", "The remaining notes are on the crystal's structure and ground state.", "r²SCAN+U can choose the wrong magnetic order, or give one to a crystal that really has none."], "caution": "The crystal's structure or ground state is in some doubt; see the notes after the results.", "structure": {"cell": {"a": 5.064, "c": 8.819}, "sites": [["Li", "2c", "1/3", "2/3", 0.25], ["Co", "2d", "2/3", "1/3", 0.25], ["Ru", "2b", 0, 0, 0], ["F", "12i", 0.0062, 0.3324, 0.1277]], "relaxed_in": "r²SCAN+U (U = 2.3 eV on Co)", "starting_structure": "a calculated one from the Alexandria database"}, "values": {"sites": {"Li": {"Vzz_1e21_V_per_m2": -0.055, "asymmetry": 0.0, "isotope": "7Li", "quadrupole_coupling_size_MHz": 0.053, "highest_NQR_line_MHz": 0.027}, "Co": {"Vzz_1e21_V_per_m2": 9.95, "asymmetry": 0.0, "Vzz_axis": "along c", "isotope": "59Co", "quadrupole_coupling_size_MHz": 101, "highest_NQR_line_MHz": 21.7}, "Ru": {"Vzz_1e21_V_per_m2": 19.3, "asymmetry": 0.0, "isotope": "101Ru", "quadrupole_coupling_size_MHz": 214, "highest_NQR_line_MHz": 64.3}, "F": {"Vzz_1e21_V_per_m2": 12.8, "asymmetry": 0.3}}}, "ground_state": {"method": "r²SCAN+U", "program": "dft", "energy_above_hull_meV_per_atom": 34, "magnetic_order": "ferromagnetic", "kind_of_order_is_decided_in_this_method": false}, "notes_on_the_results": {"notes": ["By Löwdin's projections, Co's d orbitals hold 7.18 electrons, and dxy + dx²−y² − (dxz + dyz)/2 − dz² is +0.34, with z along the axis of Vzz. These counts move charge from anions to cations, so they compare only between sites with like neighbours, and to about 0.03 electron. A positive imbalance makes Vzz more positive, but uneven p orbitals, which aren't counted, often outweigh it.", "The remaining notes are on the crystal's structure and ground state.", "The magnetic order is undecided, since the lowest states are too close to rank with confidence.", "The electrons with a U may settle in several states, and this is the lowest that a search found in this cell.", "The crystal has moments on Ru, which has no U, and in our tests on such compounds the gap in r²SCAN+U was typically a third of HSE06's.", "The ground state leaves out spin–orbit coupling, which is strong on Ru, and can change or remove the moments, and with them the order and any gap."]}, "run_times": {"this_property": ["r²SCAN+U single point with electric field gradients (18 atoms, 294 k-points, spin-polarised): 30 s on 16 vCPUs (Intel Xeon).", "r²SCAN+U single point (18 atoms, 294 k-points, spin-polarised): 36 s on 16 vCPUs (Intel Xeon).", "Together these used 18 vCPU-minutes."]}}